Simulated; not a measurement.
{"material": "amorphous SiO₂/largely crystalline HfO₂ with an oxide layer of 75% Ge and 25% Pr", "family": "dipole layers between amorphous silica and largely crystalline hafnia", "design": {"dopant": "Ge", "codopant": "Pr", "share": 25}, "added_cations_1e14_per_cm2": {"Ge": 5.44, "Pr": 1.81}, "method": "Learned potentials made this structure. NEP89 quenched the two films, and PET-MAD relaxed them, and then, with every mass set to 25 u, melted the middle of the stack at 5000 K, held it at 3200 K for 4.5 ps, cooled it to 1400 K in 9 ps and then to 100 K, and relaxed it. r²SCAN in our DFT code at 500 eV (PAW, Γ point, dipole correction) then relaxed it for up to 12 steps, towards 0.12 eV/Å. Atoms tagged 0 stayed where the potentials put them, and those tagged 2 moved as one body. The undoped stacks' and crystalline oxides' values were calculated beforehand in our DFT code, with the same PAW files. A threshold shift is the vacuum step of a blank, which is the same stack with a layer of HfO₂, less this stack's. The learned potential is poor for open 4f shells, so it melted La in place of Pr, and only the DFT relaxation tells the two apart. There Pr is trivalent, with its 4f electrons held in the core, so their levels are left out of the gap.", "check_against_measurements": "This method missed its check: for six elements, differences between mean shifts were 0.32 V off, where 0.25 was allowed and predicting no change gives 0.44. That supports a large change's direction, and not its size. The other quantities are unchecked. No measured shift was compared for Ge. No measured shift was compared for Pr.", "limits": "There is no silicon channel, gate metal or fixed charge, and the layer was put at the interface by hand. The potentials have no explicit long-range electrostatics. PET-MAD's energies favour large dipoles more than r²SCAN's do, so it probably exaggerates differences between layers. The slab's free faces can set its gap. The melt's height is fixed by an assumed volume for each oxide, which the added thickness mostly repeats.", "note": "This is one small glass. Its step scatters from glass to glass by 0.6 to 1.2 V, depending on the layer, so only the mean of many is a prediction. A state's shares are as our DFT code divides it among the atoms, and another division would give other shares.", "caution": "Some of these results are doubtful; see the notes after them.", "zero_of_the_shifts": "The blank only adds HfO₂ to HfO₂, which should shift nothing, yet its vacuum step lies 0.26 ± 0.05 V from that of the stack with no layer, for an unknown cause. So the zero of these shifts is unsure by about that much, and those from the blank were mostly more negative than the measured ones. This layer's mean shift is negative from the blank and positive from the stack with no layer, so the calculation doesn't show which way it moves a threshold.", "threshold_shift_of_all_cells_V": {"mean": -0.194, "standard_error": 0.071, "cells": 126, "mean_from_the_stack_with_no_layer": 0.079}, "r2SCAN": {"vacuum_step_hafnia_less_silica_eV": -1.757, "slab_gap_eV": 4.18, "highest_filled_state_shares": {"Si": 0.03, "O": 0.95, "Hf": 0.0, "Pr": 0.02, "Ge": 0.0}, "lowest_empty_state_shares": {"Si": 0.02, "O": 0.57, "Hf": 0.2, "Pr": 0.03, "Ge": 0.19}, "threshold_shift_V": 0.361, "largest_force_left_eV_per_angstrom": 0.096, "dopants": {"Ge": {"effective_coordination_number": 4.36, "oxygen_bond_angstrom": 1.789, "share_of_its_oxygens_on_Si": 0.33, "share_of_its_oxygens_on_Hf": 0.62}, "Pr": {"effective_coordination_number": 3.85, "oxygen_bond_angstrom": 2.353, "share_of_its_oxygens_on_Si": 0.62, "share_of_its_oxygens_on_Hf": 0.5}}, "Si_O_Si_bridges": 38, "oxygens_on_one_Si": 20, "O_O_bonds": 0}, "structure_from_the_learned_potentials": {"cell_angstrom": [10.5, 10.5, 29.0], "elements": "Si O O Si O O O O O O O O O O Si O O O O Si O Si O Si O O O Si O O Si O Si Si O O O O O Si O O Si Si Si Si Si O O O O O O Si Si O O O Si Si Si Si O O O O O O Si Si O O O O Hf O O Hf Hf O O Hf O O O O O Hf Hf O O Hf Hf O O Hf O O O O O Hf O O O Hf Hf Hf O O Hf O O O Hf O O O O O O O O Hf O Hf Hf Hf Hf O O O O O O O O Hf Hf Hf Hf O O O O Pr O O O O O Pr O Ge Ge O O O O O O O O Ge Ge Ge Ge", "tags": "10011111001101001000000010101101100110010001010000011001001111001111100122122122222111111222112121112121222112121222112211221121211122121222111111111111111111111111111", "positions_angstrom": [[5.37, 5.101, 9.805], [6.033, 1.217, 6.219], [3.886, 8.082, 8.534], [2.928, 3.366, 10.878], [0.408, 2.908, 16.365], [10.341, 5.966, 12.21], [9.964, 0.598, 9.905], [6.734, 4.324, 10.182], [4.447, 2.524, 7.945], [1.002, 2.716, 5.182], [3.66, 2.887, 12.246], [7.26, 1.911, 10.632], [8.086, 0.843, 7.904], [1.628, 7.856, 9.744], [3.244, 1.565, 8.475], [6.092, 9.52, 7.751], [1.482, 3.984, 11.365], [9.304, 9.105, 7.953], [6.905, 5.936, 5.947], [1.547, 9.244, 5.786], [5.449, 5.414, 8.198], [9.769, 4.477, 8.414], [0.288, 3.91, 7.314], [2.596, 6.413, 5.908], [8.591, 0.409, 12.473], [10.462, 9.365, 5.506], [8.227, 9.557, 10.254], [6.982, 0.121, 6.921], [4.9, 5.838, 13.595], [3.929, 4.391, 10.116], [2.14, 1.703, 5.796], [5.171, 10.267, 16.916], [5.976, 6.499, 12.48], [4.805, 9.402, 8.722], [7.857, 9.764, 5.852], [8.816, 3.272, 8.934], [3.638, 9.113, 12.54], [8.753, 5.523, 7.724], [1.642, 5.239, 5.31], [7.839, 5.075, 16.486], [5.622, 3.816, 6.046], [9.032, 7.354, 5.89], [8.516, 5.862, 6.16], [9.408, 10.225, 11.238], [4.952, 2.414, 6.394], [0.335, 1.593, 15.356], [9.152, 8.893, 6.318], [4.192, 6.049, 5.889], [2.104, 0.169, 5.244], [2.278, 7.878, 5.204], [9.487, 4.816, 5.299], [2.765, 2.051, 9.935], [0.168, 0.113, 16.008], [5.515, 5.344, 6.562], [2.284, 7.912, 8.286], [5.217, 9.418, 10.292], [2.138, 6.531, 7.464], [2.01, 1.713, 7.433], [8.882, 10.325, 8.927], [4.322, 5.237, 15.035], [10.484, 4.694, 11.224], [7.992, 3.326, 10.314], [3.814, 0.082, 8.312], [1.738, 9.137, 7.389], [10.495, 5.172, 9.667], [3.948, 8.302, 18.078], [5.4, 6.285, 10.96], [5.71, 0.23, 12.489], [5.102, 9.329, 11.896], [0.465, 4.179, 5.724], [3.65, 2.209, 5.447], [5.954, 8.13, 12.67], [7.302, 10.134, 23.752], [2.054, 3.123, 23.769], [10.215, 10.194, 18.349], [2.055, 10.127, 23.757], [4.498, 6.62, 23.818], [2.464, 8.411, 19.696], [5.927, 3.123, 22.278], [9.742, 3.127, 23.815], [7.302, 3.13, 23.745], [0.682, 10.128, 22.285], [9.744, 6.63, 23.809], [4.09, 4.711, 18.32], [7.56, 3.486, 16.066], [9.5, 8.5, 17.207], [1.01, 3.104, 20.123], [3.304, 2.673, 14.114], [7.606, 5.09, 19.756], [2.054, 6.63, 23.768], [4.498, 3.118, 23.813], [0.684, 3.129, 22.294], [2.311, 4.908, 19.703], [1.296, 1.297, 18.21], [10.067, 4.878, 22.0], [5.026, 6.584, 18.305], [2.09, 8.375, 21.806], [3.657, 10.215, 19.541], [6.177, 9.809, 20.046], [1.613, 1.797, 14.404], [7.339, 8.377, 21.8], [0.772, 4.896, 15.832], [10.065, 8.379, 21.994], [0.916, 6.584, 20.062], [2.094, 4.88, 21.812], [8.597, 8.378, 23.382], [3.346, 1.37, 23.391], [10.354, 2.931, 18.415], [6.477, 8.232, 18.245], [7.34, 4.885, 21.796], [2.384, 1.279, 19.801], [4.497, 10.12, 23.816], [7.022, 2.594, 13.357], [9.743, 10.128, 23.808], [8.593, 1.378, 23.38], [7.337, 1.378, 21.794], [1.164, 4.89, 18.019], [6.067, 6.547, 20.134], [10.066, 1.381, 21.996], [4.811, 1.371, 21.994], [9.898, 4.849, 14.452], [1.91, 8.628, 14.631], [4.816, 4.874, 22.003], [3.346, 8.37, 23.391], [6.238, 3.499, 20.065], [10.337, 6.854, 18.252], [8.594, 4.878, 23.383], [0.08, 8.565, 15.452], [5.928, 10.124, 22.283], [3.459, 3.057, 20.094], [4.936, 1.993, 18.044], [1.178, 8.47, 18.24], [2.09, 1.382, 21.806], [4.814, 8.372, 22.0], [3.45, 6.603, 19.767], [7.304, 6.629, 23.762], [7.23, 0.955, 15.545], [0.685, 6.628, 22.291], [5.933, 6.624, 22.288], [3.349, 4.871, 23.396], [5.524, 1.634, 16.197], [8.898, 9.523, 19.645], [4.502, 6.393, 16.138], [8.605, 6.903, 19.479], [9.056, 3.91, 19.499], [3.985, 8.989, 14.986], [0.727, 6.808, 16.255], [1.052, 10.149, 20.168], [9.606, 1.973, 14.38], [9.508, 7.748, 14.043], [6.79, 5.314, 17.758], [1.524, 7.848, 11.948], [9.208, 1.386, 18.159], [7.999, 2.324, 14.797], [4.855, 3.33, 19.082], [2.681, 4.728, 14.834], [9.155, 3.732, 11.417], [7.504, 5.975, 12.628], [7.665, 6.047, 15.229], [4.196, 1.052, 14.852], [4.818, 3.651, 15.28], [9.343, 5.199, 17.137], [0.085, 9.435, 11.93], [5.165, 9.601, 18.555], [7.091, 1.24, 12.22], [7.533, 8.462, 19.775], [8.867, 6.136, 13.758]]}, "structure_after_r2SCAN": {"cell_angstrom": [10.5, 10.5, 29.0], "elements": "Si O O Si O O O O O O O O O O Si O O O O Si O Si O Si O O O Si O O Si O Si Si O O O O O Si O O Si Si Si Si Si O O O O O O Si Si O O O Si Si Si Si O O O O O O Si Si O O O O Hf O O Hf Hf O O Hf O O O O O Hf Hf O O Hf Hf O O Hf O O O O O Hf O O O Hf Hf Hf O O Hf O O O Hf O O O O O O O O Hf O Hf Hf Hf Hf O O O O O O O O Hf Hf Hf Hf O O O O Pr O O O O O Pr O Ge Ge O O O O O O O O Ge Ge Ge Ge", "tags": "10011111001101001000000010101101100110010001010000011001001111001111100122122122222111111222112121112121222112121222112211221121211122121222111111111111111111111111111", "positions_angstrom": [[5.381, 5.107, 9.792], [6.033, 1.217, 6.219], [3.886, 8.082, 8.534], [2.96, 3.384, 10.856], [0.546, 2.986, 16.206], [10.402, 6.016, 12.087], [9.994, 0.677, 9.846], [6.702, 4.272, 10.202], [4.447, 2.524, 7.945], [1.002, 2.716, 5.182], [3.785, 2.912, 12.173], [7.305, 1.882, 10.6], [8.086, 0.843, 7.904], [1.637, 7.852, 9.746], [3.244, 1.565, 8.475], [6.092, 9.52, 7.751], [1.516, 3.965, 11.39], [9.304, 9.105, 7.953], [6.905, 5.936, 5.947], [1.547, 9.244, 5.786], [5.449, 5.414, 8.198], [9.769, 4.477, 8.414], [0.288, 3.91, 7.314], [2.596, 6.413, 5.908], [8.665, 0.435, 12.464], [10.462, 9.365, 5.506], [8.337, 9.575, 10.282], [6.982, 0.121, 6.921], [5.112, 5.79, 13.48], [3.911, 4.46, 10.104], [2.14, 1.703, 5.796], [5.451, 10.335, 16.732], [6.142, 6.509, 12.382], [4.805, 9.402, 8.722], [7.857, 9.764, 5.852], [8.805, 3.283, 8.924], [3.747, 9.039, 12.471], [8.753, 5.523, 7.724], [1.642, 5.239, 5.31], [8.082, 5.17, 16.297], [5.622, 3.816, 6.046], [9.032, 7.354, 5.89], [8.516, 5.862, 6.16], [9.518, 10.318, 11.211], [4.952, 2.414, 6.394], [0.512, 1.671, 15.205], [9.152, 8.893, 6.318], [4.192, 6.049, 5.889], [2.104, 0.169, 5.244], [2.278, 7.878, 5.204], [9.487, 4.816, 5.299], [2.774, 2.064, 9.932], [0.273, 0.213, 15.878], [5.515, 5.344, 6.562], [2.284, 7.912, 8.286], [5.308, 9.412, 10.256], [2.138, 6.531, 7.464], [2.01, 1.713, 7.433], [8.912, 10.343, 8.918], [4.523, 5.265, 14.927], [10.533, 4.676, 11.183], [8.0, 3.322, 10.309], [3.814, 0.082, 8.312], [1.738, 9.137, 7.389], [10.557, 5.138, 9.636], [4.196, 8.394, 17.866], [5.496, 6.331, 10.889], [5.78, 0.195, 12.458], [5.205, 9.29, 11.844], [0.465, 4.179, 5.724], [3.65, 2.209, 5.447], [6.085, 8.131, 12.637], [7.58, 10.215, 23.562], [2.332, 3.204, 23.579], [10.424, 10.285, 18.199], [2.332, 10.209, 23.567], [4.775, 6.701, 23.628], [2.708, 8.503, 19.49], [6.204, 3.204, 22.088], [10.019, 3.208, 23.625], [7.579, 3.212, 23.555], [0.959, 10.21, 22.095], [10.021, 6.711, 23.619], [4.347, 4.793, 18.147], [7.816, 3.588, 15.864], [9.704, 8.573, 17.09], [1.287, 3.178, 19.946], [3.518, 2.702, 14.044], [7.848, 5.169, 19.565], [2.332, 6.711, 23.578], [4.775, 3.199, 23.623], [0.961, 3.21, 22.104], [2.572, 4.987, 19.512], [1.531, 1.388, 18.019], [10.344, 4.959, 21.81], [5.266, 6.676, 18.118], [2.368, 8.457, 21.616], [3.909, 10.306, 19.33], [6.424, 9.884, 19.866], [1.856, 1.8, 14.349], [7.616, 8.458, 21.61], [0.973, 4.974, 15.687], [10.343, 8.46, 21.804], [1.186, 6.668, 19.875], [2.371, 4.962, 21.622], [8.874, 8.459, 23.192], [3.624, 1.452, 23.201], [10.591, 3.014, 18.265], [6.725, 8.311, 18.06], [7.618, 4.967, 21.606], [2.633, 1.366, 19.604], [4.775, 10.202, 23.626], [7.083, 2.574, 13.315], [10.021, 10.209, 23.618], [8.871, 1.459, 23.19], [7.615, 1.46, 21.604], [1.42, 4.951, 17.842], [6.336, 6.654, 19.951], [10.343, 1.462, 21.806], [5.088, 1.452, 21.804], [10.115, 4.93, 14.306], [2.076, 8.734, 14.568], [5.093, 4.955, 21.813], [3.624, 8.451, 23.201], [6.5, 3.579, 19.867], [10.565, 6.927, 18.095], [8.871, 4.959, 23.193], [0.252, 8.654, 15.325], [6.205, 10.205, 22.093], [3.733, 3.127, 19.902], [5.218, 2.07, 17.844], [1.412, 8.554, 18.052], [2.368, 1.464, 21.616], [5.092, 8.453, 21.81], [3.703, 6.697, 19.561], [7.581, 6.71, 23.572], [7.582, 1.012, 15.464], [0.962, 6.71, 22.101], [6.21, 6.705, 22.098], [3.627, 4.952, 23.206], [5.829, 1.688, 16.015], [9.132, 9.599, 19.501], [4.711, 6.472, 15.979], [8.848, 6.988, 19.311], [9.383, 4.105, 19.35], [4.213, 9.066, 14.89], [0.912, 6.882, 16.096], [1.311, 10.236, 19.979], [9.86, 2.094, 14.143], [9.78, 7.81, 13.852], [7.03, 5.399, 17.567], [1.566, 7.954, 11.956], [9.424, 1.488, 18.104], [8.254, 2.388, 14.628], [5.119, 3.403, 18.88], [2.891, 4.777, 14.723], [9.182, 3.744, 11.399], [7.681, 6.031, 12.474], [7.908, 6.169, 15.06], [4.465, 1.09, 14.71], [5.02, 3.697, 15.217], [9.575, 5.287, 16.969], [0.27, 9.668, 11.905], [5.428, 9.679, 18.369], [7.148, 1.212, 12.183], [7.772, 8.526, 19.604], [9.083, 6.203, 13.567]]}, "notes_on_the_results": {"known_limit": "Where our DFT code holds a lanthanide's 4f shell in the core, it uses pslibrary's PAW files with an added f projector. That projector was set by agreement with VASP, so a repeat in VASP isn't wholly independent. "}, "run_times": ["melt and quench of 2 cells with the learned potential PET-MAD, 64 runs (167 atoms): 2,354 to 7,652 s each on 4 vCPUs (AMD EPYC, Intel Xeon).", "r²SCAN relaxation in our DFT code, 128 runs (167 atoms): 115 to 1,089 s each on 16 vCPUs (AMD EPYC, Intel Xeon).", "HSE06 single point in our DFT code, 4 runs (167 atoms): 449 to 905 s each on 16 vCPUs (AMD EPYC, Intel Xeon)."]}